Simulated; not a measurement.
{"formula": "YMoN3", "space_group": "P2_1/m", "property": "relaxed structure and formation energy", "method": {"name": "r²SCAN", "program": "dft", "known_error": "On compounds other than oxides and halides in our tests, it missed measured formation enthalpies by 0.06 eV per atom and volumes by 1.6% on average. Its competing phases and elements may have used one too. Put on one zero, their energies agreed within 0.13 meV per atom in nine of ten, but about one magnetic run in fifty ended in another state."}, "notes": ["A learned potential took the relaxation's first steps, and DFT finished it. No distortion of lower symmetry was looked for, except any that an order of spins or orbitals brings, so the crystal may be unstable against one.", "The hull is built from a list of measured and predicted phases of these elements, in the same method. Most of those were relaxed by a learned potential and then loosely by DFT, which in a few left the potential's cell as it was.", "In our tests the cohesive energies of 22 transition metals missed by 0.4 eV per atom on average, and a compound carries its elements' errors in proportion.", "A label such as N1 counts that element's sites, in the structure's order.", "The formation energy is relative to hcp Y (ferromagnetic in r²SCAN, unlike the real metal; the moments lower that metal by about 40 meV per Y atom), bcc Mo and N₂ molecules.", "The gap in r²SCAN is typically 20 to 30% too narrow, by our tests."], "values": {"formation_energy_eV_per_atom": -1.098, "energy_above_hull_meV_per_atom": 17, "cohesive_energy_eV_per_atom": 5.92, "band_gap_eV": 1.52, "gap_is_direct": false, "least_direct_gap_eV": 1.59, "density_g_per_cm3": 4.91, "volume_Å3_per_atom": 15.35, "magnetic_order": "none", "dimensions_of_bonding": 3, "is_polar": false, "nearest_neighbours_Å": {"Mo–N": 1.77, "Y–N": 2.3}, "neighbours": {"Y": "6 N at 2.30 to 2.40 Å, 2 Mo at 3.27 Å and 4 Y (2 at 3.62 and 2 at 3.66 Å)", "Mo": "5 N at 1.77 to 2.15 Å, 2 Y at 3.27 Å and 2 Mo at 3.32 Å [MoN₅ square pyramid]", "N1": "1 Mo at 1.85 Å and 3 Y (1 at 2.30 and 2 at 2.40 Å)", "N2": "1 Mo at 1.77 Å and 2 Y at 2.36 Å", "N3": "3 Mo (2 at 2.01 and 1 at 2.15 Å) and 1 Y at 2.39 Å"}, "lowest_mixture_of_other_formulas": [{"formula": "YMoN2", "space_group": "Pnma", "share_of_atoms": 0.8, "formation_energy_eV_per_atom": -1.312, "structure_is_from": "Alexandria"}, {"formula": "N2", "space_group": "Pa-3", "share_of_atoms": 0.2, "formation_energy_eV_per_atom": -0.016, "structure_is_from": "the Materials Project"}], "energy_above_that_mixture_meV_per_atom": -45}, "structure": {"cell": {"a": 5.565, "b": 3.661, "c": 8.011, "beta": 109.86}, "sites": [["Y", "2e", 0.2186, 0.25, 0.1839], ["Mo", "2e", 0.1603, 0.25, 0.6749], ["N", "2e", 0.0766, 0.25, 0.8789], ["N", "2e", 0.497, 0.25, 0.7317], ["N", "2e", 0.9938, 0.25, 0.3905]], "relaxed_in": "r²SCAN", "before_relaxation": {"source": "a calculated one from the Alexandria database", "space_group": "P2_1/m", "cell": {"a": 5.61, "b": 3.677, "c": 8.107, "beta": 109.8}, "sites": [["Y", "2e", 0.2167, 0.25, 0.1834], ["Mo", "2e", 0.161, 0.25, 0.6757], ["N", "2e", 0.0786, 0.25, 0.8805], ["N", "2e", 0.4988, 0.25, 0.7332], ["N", "2e", 0.995, 0.25, 0.3908]]}}, "notes_on_the_results": {"notes": ["Through its 6 N, Y shares edges with 4 Y and 2 Mo, and corners with 4 Mo. Through its 5 N, Mo shares edges with 2 Y and 2 Mo, and corners with 4 Y and 2 Mo (Mo–N–Mo 131°).", "The crystal lies 17 meV per atom above another structure of this formula, one from the Materials Project in space group C2/c. That structure has a formation energy of −1.115 eV per atom and 15.0 Å³ per atom, and is listed with 20 atoms in its primitive cell. On its own mesh of k-points, that structure's gap is 2.3 eV in r²SCAN.", "No moments survive from a start with parallel spins.", "The band gap is indirect, from a point near k = (0.49, 0.27, −0.5) to Γ. The least direct gap lies at Γ. Here k is in the reciprocal axes of the conventional cell."]}, "run_times": {"relaxation_and_ground_state": ["The learned potential PET-MAD, first guess at the structure, which DFT may not use (10 atoms): 12 s on 4 vCPUs (AMD EPYC).", "r²SCAN single point, 2 runs (10 atoms): 11 s (60 k-points, spin-polarised) and 13 s (240 k-points) on 4 vCPUs (AMD EPYC).", "r²SCAN relaxation (10 atoms, 60 k-points, 7 steps): 13 s on 4 vCPUs (AMD EPYC).", "r²SCAN single point with band energies, 4 runs (10 atoms, 60 k-points): from 7 s (bands at 15 k-points) to 12 s (bands at 135 k-points) on 4 vCPUs (AMD EPYC), summing to 38 s.", "Together these used 5.8 vCPU-minutes."]}}